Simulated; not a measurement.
{"formula": "Mo2GaC", "space_group": "P6_3/mmc", "property": "vacancy", "of": {"defect": "Mo vacancy", "charge": 0}, "method": {"name": "r²SCAN supercell, relaxed in a fixed cell", "program": "dft", "known_error": "In 25 pure metals the vacancy's energy was 0.3 eV from the measured one on average and up to 1.1 eV off; no alloy or metallic compound was checked, and of magnetic compounds only two oxides, whose O vacancies were 0.3 and 0.9 eV too high."}, "notes": ["It is in a supercell of 96 atoms that repeats every 10.6 Å.", "In the compound the chemical potential of Mo is at most its element's, and wherever it is lower, the vacancy costs less by as much."], "values": {"formation_energy_with_its_atom_put_in_its_element_eV": 1.19, "the_same_with_no_atom_moved_eV": 1.52, "element_as": "bcc Mo (space group Im-3m)", "change_of_net_moment_muB": 0.0}, "structure": {"cell": {"a": 3.056, "c": 13.09}, "sites": [["Mo", "4f", "1/3", "2/3", 0.5889], ["Ga", "2c", "1/3", "2/3", 0.25], ["C", "2a", 0, 0, 0]], "relaxed_in": "r²SCAN", "starting_structure": "a calculated one from the Materials Project"}, "ground_state": {"method": "r²SCAN", "program": "dft", "energy_above_hull_meV_per_atom": 46, "magnetic_order": "none"}, "notes_on_the_results": {"notes": ["Relaxing moves the nearest atoms: 3 C by 0.07 Å inwards on average.", "The final run's finer k-points raised the vacancy's energy by 0.11 eV, which is included. A learned potential (PET-OMat) gave DFT its first guess, and found no other low minimum by pushing the atoms around this vacancy."]}, "run_times": {"this_property": ["The learned potential PET-OMat, relaxations of a supercell with a vacancy (95 atoms, 1 defect position): 30 s on 16 vCPUs (Intel Xeon).", "r²SCAN relaxation in a fixed cell, 2 runs (18 k-points): 72 s (96 atoms, 4 steps) and 92 s (95 atoms, 6 steps) on 16 vCPUs (AMD EPYC).", "r²SCAN single point, 4 runs (95 atoms): from 39 s (18 k-points) to 4.4 min (180 k-points) on 16 vCPUs (AMD EPYC), summing to 9.5 min.", "r²SCAN single point, 2 runs (8 atoms): 6 s (216 k-points) and 24 s (2,160 k-points) on 4 vCPUs (Intel Xeon).", "Together these used 3.4 vCPU-hours.", "Its runs, timed or not, include those on the perfect crystal, but not any shared ones behind its element's energy."]}}